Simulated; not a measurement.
{"formula": "CaAcAgTe3", "space_group": "P2_1/m", "property": "point defect", "of": {"defect": "Zr on Ac's site"}, "method": {"name": "r²SCAN+rVV10 supercell at one k-point, searched from several starting structures in PBEsol, corrected for its size, and set against HSE06's band edges", "program": "VASP 6.6.1, with our DFT code for the band edges and the permittivity, and pydefect 0.10.1 for the correction", "known_error": "Twenty donors' levels were 0.15 eV from measured ones on average, but the seven deeper than 0.1 eV were 0.4 off and the worst 1.4; formation energies were 0.5 eV off for Schottky and Frenkel pairs, nearly all in halides, and a like calculation of neutral oxygen vacancies was 0.8 eV off."}, "notes": ["Charges from +1 to −1 were calculated, in a supercell of 48 atoms whose images lie 11.8 Å apart. There, at one mean-value k-point, away from Γ, VASP relaxed eleven defect structures with PBEsol, and then, with r²SCAN+rVV10, the best at each charge that the defect held. A relaxation stops, often at its first step in the second functional, once it is predicted to gain under 4 meV more in the first or 8 meV in the second, and that gain is counted. One that runs out of steps may have up to 50 meV left. The size correction (after Kumagai and Oba) uses a static permittivity of 12.0 to 15.8 by axis.", "Where Zr has a partly filled d or f shell, its levels are less sure, since r²SCAN misplaces such a shell.", "Only the nearest neighbours are listed, so longer bonds may be left out.", "The remaining notes are on the crystal's structure and ground state.", "r²SCAN+rVV10 puts Cu's and Ag's filled d levels too high, so such a compound's gap is typically 0.6 to 1.1 eV too narrow, and can close.", "With spin–orbit coupling a gap in r²SCAN+rVV10 is usually too narrow, so it needn't be nearer the real one than the gap without."], "structure": {"cell": {"a": 9.079, "b": 4.47, "c": 9.881, "beta": 103.24}, "sites": [["Ag", "2e", 0.0786, 0.25, 0.0779], ["Ca", "2e", 0.6677, 0.25, 0.6609], ["Ac", "2e", 0.1873, 0.25, 0.7414], ["Te", "2e", 0.093, 0.25, 0.3696], ["Te", "2e", 0.5739, 0.25, 0.3353], ["Te", "2e", 0.7505, 0.25, 0.9899]], "relaxed_in": "r²SCAN+rVV10", "starting_structure": "a calculated one from the Alexandria database"}, "values": {"host_band_gap_eV": 1.48, "stable_charges": [1, 0], "transition_levels": [{"charges": "+1/0", "above_valence_band_eV": 1.08, "below_conduction_band_eV": 0.39}], "formation_energy_with_fermi_level_at_valence_band_top_eV": {"+1": 0.72, "0": 1.81, "-1": 3.35}, "formation_energy_with_fermi_level_in_mid_gap_eV": 1.46, "growth_for_these_energies": {"favours_the_defect": "most", "chemical_potentials_from_elements_at_0_K_eV": {"Zr": -2.14, "Ac": -4.03}, "in_equilibrium_with": ["the phases into which the crystal would decompose, in its place", "solid AcTe₂ (structure by analogy)", "solid ZrTe₂ from the Materials Project"]}, "unpaired_electrons": {"+1": 0, "0": 1}, "capture_of_a_carrier": {"charge_before": 0, "captures": "hole", "zero_phonon_line_eV": 1.09, "relaxation_energy_eV": 0.26, "mean_phonon_energy_meV": 14, "huang_rhys_factor": 18.0, "classical_barrier_to_nonradiative_capture_eV": 0.67, "emission_peak_if_radiative_eV": 0.83, "emission_width_at_300_K_eV": 0.27}}, "ground_state": {"method": "r²SCAN+rVV10", "program": "our DFT code", "energy_above_hull_meV_per_atom": 21, "magnetic_order": "none"}, "notes_on_the_results": {"notes": ["Aligned by the mean electrostatic potential, HSE06's valence-band top lies 0.26 eV below r²SCAN+rVV10's, and its conduction-band bottom 0.08 eV above r²SCAN+rVV10's, whose gap is 1.13 eV with the supercell's settings. These values leave out spin–orbit coupling, which narrows the ground state's gap by 0.21 eV. Unless it is said below, a deep level stays put while those edges move, so its depth changes by that edge's shift.", "No negative state was found to be stable in the gap (though the crossing (0/−1) lies only 0.06 eV inside the conduction band).", "At a charge of +1, it has 7 Te at 3.02 to 3.58 Å and 3 Ag at 3.70 to 4.01 Å, where Ac had 7 Te at 3.32 to 3.58 Å and 3 Ag at 3.68 to 4.00 Å. At a charge of 0, with one unpaired electron and 88% of the atoms' spin on one Zr, it has 7 Te at 3.12 to 3.58 Å and 3 Ag at 3.70 to 4.00 Å, where Ac had 7 Te at 3.32 to 3.58 Å and 3 Ag at 3.68 to 4.00 Å.", "These energies put the crystal 21 meV per atom above its competing phases of other formulas, which is within the functional's error, so it is taken as level with them, which narrows the chemical potentials' range or fixes them.", "At a charge of 0 the defect can capture a hole from the valence-band top, which frees 1.09 eV. The atoms then move, by 2.6 amu^½ Å in mass-weighted distance, and give 0.26 eV to phonons, so the emission peaks at 0.83 eV. Of that relaxation, 0.11 eV is the correction for the cell's size, mostly for the ions' polarisation beyond it. The motion and its forces are only those within the cell. By the forces that set off that motion, the phonons' mean energy is 14 meV, and so the Huang–Rhys factor is 18. That makes the band 0.14 eV wide at half its height in the cold, and 0.27 eV at 300 K. The two states' parabolas cross 0.67 eV up, which is the classical barrier to capture without light. Any error in HSE06's gap passes into these energies. Stiff modes rule the phonons' mean energy, so the Huang–Rhys factor is a lower bound. This isn't the light of a transition within Zr's own d or f shells, which wasn't calculated. In our tests in GaN, this method's emission peaks were 0.15 to 0.9 eV too low."]}, "run_times": {"this_property": ["Our DFT code, r²SCAN single point, 2 runs (12 atoms): 26 s (30 k-points) and 66 s (100 k-points) on 4 vCPUs (Intel Xeon).", "Our DFT code, r²SCAN single point with band energies (12 atoms, 30 k-points, bands at 68 k-points): 12 s on 16 vCPUs (AMD EPYC).", "Our DFT code, r²SCAN single point with band energies, 3 runs (12 atoms): from 30 s (30 k-points, bands at 20 k-points) to 34 s (48 k-points, bands at 4 k-points) on 4 vCPUs (Intel Xeon), summing to 98 s.", "Our DFT code, HSE06 single point with band energies (12 atoms, 30 k-points, bands at 3 k-points): 2.8 min on 32 vCPUs (Intel Xeon).", "Our DFT code, r²SCAN DFPT Γ-point phonons, permittivity and Born charges with their ground state (12 atoms, 72 k-points, 192-point k-mesh for the field's response in a reduced basis): 14 min on 16 vCPUs (AMD EPYC).", "pydefect, finite-size charge corrections, 19 runs: 2 to 5 s each on 4 vCPUs (Intel Xeon), summing to 57 s.", "Its runs, timed or not, include those on the perfect crystal, and any on an element, but not those behind its hull of competing phases."]}}